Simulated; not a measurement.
{"film": "amorphous Ga–Zn oxide (Ga:Zn = 2:1)", "defect": "an oxygen vacancy", "series": "Oxygen vacancies in amorphous Ga–Zn oxide (Ga:Zn = 2:1), from site to site", "method": "Plane-wave PAW DFT in our DFT code, at the one k-point (¼, ¼, ¼) and at the film's own fixed lattice. r²SCAN found the structures, with the middle of a smooth cutoff at 330 eV in the searches and then at 540 eV. HSE06, DD-PBE0 and HISS are single points at those structures, at 510 eV. DD-PBE0 has 1/ε∞ = 0.313 of exact exchange, by the film's calculated ε∞, and HISS is a double range-separated hybrid. An even number of electrons was relaxed without spin, and then tested for a lower magnetic state in r²SCAN, but in the hybrids only at saddles with a narrow gap. \"HSE06, relaxed\" is no single point, but has each structure converged again in HSE06. At each charge DFT relaxed starting structures about the site, and for a full shell that stayed there a learned potential proposed more. The lowest form at the site was taken, which needn't be the lowest in the cell. Where hops were searched, it then settled, step by step, into any lower minimum that it reaches with its electrons kept, either over less than 0.2 eV or, if that minimum is no hop away, by a way no higher than its lowest hop. Values are for the settled form unless they say otherwise. A vacancy lies at that O site of the perfect film which is left over when all O are matched to those by the least movement, so it can move while trapped electrons stay on some of the same metals. An ionised one often settles at another site, and its main level then includes that move. Annealing, which wasn't done, would let an ionised one find lower sites and the glass close up further about it, and so raise its levels. A formation energy has the Fermi level at the conduction edge, counts O from ½O₂ and H from ½H₂ at rest, and has Kumagai and Oba's correction for a charge's images. A level (q/q′) is the Fermi level at which those charges tie. Levels are counted from the same method's conduction edge in the perfect cell, with its atoms at rest, so a negative one is in the gap and a positive one in the band. That edge is at Γ, from a 2×2×2 mesh. Electrons that spread over more than a quarter of the atoms are the band's, and give no value. Atoms' shares and charges, lengths and harmonic wavenumbers are r²SCAN's. A free energy adds the ideal gas and three modes for each atom that comes or goes, and no other change in the film's vibrations or edges. To see whether the glass itself had relaxed, each full shell's form was undone, with any missing O put back in the best of up to 25 holes. A form one hop away wasn't, and may include such a gain. It's the end of one of the lowest few hops, and others may end lower. In, Ga and Zn count as bonded to O within 2.65, 2.35 and 2.5 Å, and to H within 2.45, 2.2 and 2.25. A bond to O is broken or made if it passes that by 0.15 Å on both sides. Coordinates are in Å from the O, the vacant site, the H or the middle of two H.", "film's_making": "The film is modelled by 8 cubic, periodic and stoichiometric cells of 168 atoms, with no surface and no hydrogen of their own. A learned potential cooled each from a melt, at 10 K/ps from 1,900 to 700 K, at no pressure. r²SCAN relaxed the cells to zero pressure, though a cube keeps a shear stress of about 1 GPa, and aged them: it put a vacancy (neutral, and +2) or a proton at each O, or a hydride beside each metal atom, relaxed, undid that and relaxed again, and kept any form that was over 0.04 eV lower with no O–O or metal–metal bond. A wider search can still find lower ones. A sputtered or ALD film isn't made so, and its structure may differ.", "known_errors": "At 34 sites r²SCAN's search was repeated with twice the effort and another seed. Of their 60 forms, 49 kept their energy within 0.05 eV. Seven came out lower, by up to 0.4 eV (about 30% of r²SCAN's gap), and four higher, by up to 0.75. Forms in five compositions were relaxed again in cells eight times as large, in r²SCAN at the lower cutoff and with no new search. Some bare vacancies then gave their electrons to the band, and fell by 0.4 to 1.5 eV (30% of r²SCAN's gap or more), so the small cell can hold forms that a film wouldn't. They were all three neutral ones whose filled level lay within 0.3 eV of the conduction edge, three of 13 from there to 0.7, and seven of nine at +1 within 0.6, but none of 13 deeper forms. With electrons kept at the defect, 39 levels moved by 0.05 eV (root mean square; 4% of that gap), and 81 formation energies by 0.06, but 20 others, in which more than five atoms move over 0.5 Å, by 0.18 (15%). At the same structures, 16 r²SCAN levels differed in VASP by 0.04 eV, and 40 formation energies by 0.07 (root mean squares; 3 and 5% of the gap). From each method's conduction edge, 29 levels lay on average 0.57 eV higher in r²SCAN than in the RPA with G₀W₀'s edge, and 0.40 higher in HSE06 (19 and 14% of G₀W₀'s gap). DD-PBE0's and HISS's differed from the RPA's by 2 and 5% of it (root mean squares), though their gaps are 17% wider. Where the ionised vacancy barely stays at its site, how far it settles depends on the search. ", "lab_check": "We found no measured thermodynamic level or formation energy of this defect in an amorphous film, so those and their trends with composition are unchecked. In crystalline ZnO, each method makes the vacancy deep, with no stable +1 charge, as is observed. Its filled level's depth there was 32% (1.0 eV) less than its absorption peak's energy in HSE06, which misses our bar of 0.8 eV, and 9 to 11% less in DD-PBE0 and HISS. With no bar set, 53 neutral vacancies' filled levels in amorphous InGaZnO₄ were compared with the mean optical depths of states in two sorts of transistor, which were put down to vacancies only by comparison with DFT. On average HSE06's were 17 and 31% too shallow, DD-PBE0's 36 and 13% too deep, and HISS's within 15%. HSE06's gap of amorphous InGaZnO₄ is 21% under measured ones, and DD-PBE0's and HISS's are 8 to 9% over.", "cell": {"atoms": "Ga48 Zn24 O96", "side_Å": 12.94, "film's_density_g/cm³": 5.08}, "site": "cell 8, site 148 (Ga2Zn), an O that was chosen at random, apart from its cell's others", "that_O_in_the_perfect_film": {"its_metals_(and_how_many_O_each_has)": "Ga at 1.83 Å (4 O), Ga at 1.94 Å (5 O), Zn at 2.09 Å (4 O)", "Bader_charge_e": -1.34, "electron's_potential_energy_over_the_mean_at_O_eV": 0.29, "atoms_within_3.5_Å_xyz": "O 0.00 0.00 0.00; Ga -0.07 0.55 1.75; Ga -0.43 0.19 -1.88; Zn 1.77 -1.08 -0.26; Ga -2.22 -0.76 0.27; O -2.27 0.45 -1.12; O 1.30 -0.69 -2.11; O -1.68 -0.35 2.02; O 1.14 -2.57 0.76; O -0.15 2.40 1.95; O 1.38 0.14 2.77; O -1.93 -2.47 -0.45; O -0.07 3.29 -0.65; Zn -0.37 -3.40 -0.12; O -0.52 1.66 -2.99; O -1.01 -1.24 -3.11"}, "cell's_gap_eV": {"r²SCAN": 2.05, "HSE06": 3.3, "DD-PBE0": 4.65, "HISS": 4.25, "HSE06, relaxed": 3.33}, "calculated_static_permittivity_in_the_correction": 10.4, "charges": [{"charge": "+2", "starting_structures": "29, of which 2 went to another place or bonding", "film's_change": {"furthest_move": "Ga by 1.34 Å", "move_over_0.5_Å": "1 Ga and 2 O", "bonds_broken": "1 Ga–O", "bonds_made": "2 Ga–O and 2 Zn–O"}, "atoms_within_3.5_Å_xyz": "O 0.84 -0.78 -1.62; Ga -0.66 0.16 -2.17; Zn 1.88 -1.31 -0.06; Ga -2.29 -0.70 0.34; O -2.18 0.47 -1.09; O -1.68 -0.16 2.00; O 1.01 -2.67 0.86; O -1.91 -2.37 -0.41; O -0.14 3.00 -0.63; O 0.02 2.22 2.14; Ga -0.22 0.48 3.08; O 1.44 -0.18 2.83; Ga 1.04 3.14 0.87", "formation_energy_eV": {"r²SCAN": 4.59, "HSE06": 5.02, "DD-PBE0": 6.24, "HISS": 6.18, "HSE06, relaxed": 5.06}, "of_which_the_images'_correction_in_r²SCAN_eV": 0.55}, {"charge": "+1", "starting_structures": "4, of which 1 gave electrons to the conduction band", "trapped_electrons": {"of_the_highest_filled_level": "Ga with 3 O has 32% (and gains 0.54 e), Zn with 3 O has 14% (and gains 0.14 e)", "closest_of_those_metals": "Ga–Zn at 2.75 Å, against 3.17 in the perfect film"}, "film's_change": {"furthest_move": "O by 0.70 Å", "move_over_0.5_Å": "2 O, 1 Zn and 1 Ga", "bonds_broken": "1 Zn–O", "bonds_made": "1 Ga–O and 1 Zn–O"}, "trapped_electrons'_Kohn–Sham_level_eV": {"r²SCAN": -1.26, "HSE06": -1.99, "DD-PBE0": -3.19, "HISS": -2.65, "HSE06, relaxed": -1.94}, "formation_energy_eV": {"r²SCAN": 4.43, "HSE06": 4.6, "DD-PBE0": 5.26, "HISS": 5.32, "HSE06, relaxed": 4.61}, "of_which_the_images'_correction_in_r²SCAN_eV": 0.14}, {"charge": "0", "starting_structures": "32, of which 5 gave electrons to the conduction band", "trapped_electrons": {"of_the_highest_filled_level": "Ga with 3 O has 28% (and gains 0.89 e), Zn with 3 O has 16% (and gains 0.26 e)", "closest_of_those_metals": "Ga–Zn at 2.46 Å, against 3.17 in the perfect film"}, "film's_change": {"furthest_move": "Zn by 0.81 Å", "move_over_0.5_Å": "1 Zn", "bonds_broken": "1 Zn–O", "bonds_made": "2 Zn–O"}, "atoms_within_3.5_Å_xyz": "Ga 0.10 0.47 1.52; Zn 1.53 -0.86 0.02; O 0.95 -0.71 -1.86; Ga -0.66 0.14 -2.17; O -2.22 0.37 -1.12; Ga -2.37 -0.82 0.31; O -1.63 -0.36 1.93; O 1.12 -2.57 0.77; O -0.23 2.40 1.80; O -1.95 -2.48 -0.45; O 1.35 0.33 2.96; O -0.04 3.26 -0.69; Zn -0.37 -3.42 -0.11; O 3.39 -0.45 0.44", "trapped_electrons'_Kohn–Sham_level_eV": {"r²SCAN": -1.01, "HSE06": -1.71, "DD-PBE0": -2.86, "HISS": -2.24, "HSE06, relaxed": -1.72}, "formation_energy_eV": {"r²SCAN": 3.81, "HSE06": 3.63, "DD-PBE0": 3.75, "HISS": 4.04, "HSE06, relaxed": 3.63}}], "level_(+2/0)_from_the_conduction_edge_eV": {"r²SCAN": -0.39, "HSE06": -0.69, "DD-PBE0": -1.25, "HISS": -1.07, "HSE06, relaxed": -0.71}, "stable_charge_at_the_conduction_edge,_before_any_hop": {"r²SCAN": "0", "HSE06": "0", "DD-PBE0": "0", "HISS": "0", "HSE06, relaxed": "0"}, "those_methods_agree_on_it": true, "levels_with_every_charge_at_the_chosen_site_eV": {"(+2/+1)": {"r²SCAN": -0.16, "HSE06": -0.42, "DD-PBE0": -0.99, "HISS": -0.86, "HSE06, relaxed": -0.45}, "(+1/0)": {"r²SCAN": -0.62, "HSE06": -0.97, "DD-PBE0": -1.51, "HISS": -1.28, "HSE06, relaxed": -0.98}}, "correlation_energy_U_there,_the_second_electron's_level_less_the_first's_eV": {"r²SCAN": -0.46, "HSE06": -0.54, "DD-PBE0": -0.52, "HISS": -0.42, "HSE06, relaxed": -0.54}, "note_on_the_runs": "A run of rough relaxations has up to four, with the time of all and the steps of the longest.", "run_times": ["rough r²SCAN relaxations of a search, in our DFT code, 31 runs (167 to 168 atoms): 74 to 3,487 s each on 4 vCPUs (AMD EPYC, Intel Xeon).", "relaxations with a learned potential, and not DFT, 2 runs (167 atoms): 6 to 7 s each on one shared H100.", "r²SCAN relaxation and single point, in our DFT code, 6 runs (167 to 168 atoms): 153 to 735 s each on 8 vCPUs (AMD EPYC, Intel Xeon).", "single points in HSE06, DD-PBE0, HISS, with the search for lower states, in our DFT code, 3 runs (167 to 168 atoms): 42 to 50 s each on one H100.", "HSE06 relaxation and single point, in our DFT code, 2 runs (167 to 168 atoms): 20 to 25 s each on one H100.", "single points in HSE06, DD-PBE0, HISS, with the search for lower states, in our DFT code (167 atoms): 3,415 s on 16 vCPUs (AMD EPYC).", "HSE06 relaxation and single point, in our DFT code, 2 runs (167 atoms): 1,159 to 2,541 s each on 16 vCPUs (Intel Xeon).", "the molecule O₂ in each method, in our DFT code (2 atoms): 43 s on one H200.", "r²SCAN force constants by finite differences, in our DFT code (168 atoms): 404 s on 8 vCPUs (Intel Xeon).", "single points in r²SCAN, HSE06, DD-PBE0, HISS, with the search for lower states, in our DFT code (168 atoms): 124 s on one H100.", "single points in HSE06, with the search for lower states, in our DFT code (168 atoms): 38 s on one H100."]}